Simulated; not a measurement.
{"formula": "AgBiP2Se6", "space_group": "R-3", "property": "an insulator's quasiparticle gap, with spin–orbit coupling", "method": {"name": "G₀W₀ with spin–orbit coupling, starting from the crystal as relaxed in r²SCAN+rVV10", "program": "dft", "run_in": "G₀W₀ with spin–orbit coupling", "as_run": ["G₀W₀ from r²SCAN, by the DFT code, on the structure that r²SCAN+rVV10 relaxed in the DFT code, with the screening's full dependence on frequency and without phonons. Each band edge is then moved as spin–orbit coupling moves it in r²SCAN."], "by_quantity": ["band gap, least direct gap: G₀W₀ from r²SCAN, plus r²SCAN's shift by spin–orbit coupling"], "in_general": "One step of many-body perturbation theory corrects the band edges, usually r²SCAN's. With elements beyond Ni, each then moves as spin–orbit coupling moves it in r²SCAN. Excitons and phonons are left out. On 23 heavy-atom crystals it missed measured gaps by 0.2 eV on average and 0.9 at worst, mostly too wide. Beyond those, CsF's was 0.8 too narrow. Copper's filled d levels make gaps about 1 eV too narrow, probably partly because our basis is incomplete. The DFT code calculates the quasiparticle levels, and r²SCAN's with and without the coupling. Our own scripts extrapolate the first in plane waves and k-points, interpolate them onto the crystal's denser bands, and add the coupling's effect.", "caveats": ["No parameter was fitted to measurement, but r²SCAN is G₀W₀'s usual start here because it came nearest to measured gaps in tests, which may have included this crystal."]}, "notes": ["G₀W₀ from r²SCAN, by the DFT code, on the structure that r²SCAN+rVV10 relaxed in the DFT code, with the screening's full dependence on frequency and without phonons. Each band edge is then moved as spin–orbit coupling moves it in r²SCAN."], "structure": {"cell": {"a": 6.665, "c": 40.044}, "sites": [["Ag", "6c", 0, 0, 0.0932], ["Bi", "6c", 0, 0, 0.4125], ["P", "6c", 0, 0, 0.2223], ["P", "6c", 0, 0, 0.2789], ["Se", "18f", 0.0009, 0.3746, 0.6274], ["Se", "18f", 0.0113, 0.6475, 0.8716]], "relaxed_in": "r²SCAN+rVV10", "starting_structure": "a measured one from the Crystallography Open Database"}, "values": {"band_gap_by_G₀W₀_plus_r²SCAN's_shift_by_spin–orbit_coupling_in_eV": 1.85, "least_direct_gap_by_G₀W₀_plus_r²SCAN's_shift_by_spin–orbit_coupling_in_eV": 1.86, "excess_of_the_least_direct_gap_over_the_band_gap_by_G₀W₀_plus_r²SCAN's_shift_by_spin–orbit_coupling_in_eV": 0.02}, "notes_on_the_results": {"notes": ["Band gap in G₀W₀, with spin–orbit coupling: 1.85 eV, indirect, from a point near k = (0.03, 0.11, 0) to Γ. At their nearest, the two edges' k-points lie 0.14 Å⁻¹ apart. The least direct gap is 1.86 eV, at Γ. Here k is in the reciprocal axes of the conventional cell. Without the coupling the band gap is 2.22 eV. The steps and the error that follow are of that gap.", "In r²SCAN without rVV10, G₀W₀'s two edge states lie 1.66 eV apart. With bare exact exchange in place of r²SCAN's exchange and correlation they would lie 7.2 eV apart, so screening takes back 5.0 eV. The quasiparticles' weights Z are 0.76 at the top and 0.78 at the bottom.", "Convergence: 16 k-points, with the screening and the empty bands cut off at 100 eV, give an unconverged 2.16 eV. Extrapolating the mesh, from 4 and 16 points, changes that by +0.01 eV. Extrapolating the basis, by runs with harder PAW files and cutoffs of up to 260 eV on a coarser mesh, and by a remainder that is fitted to higher cutoffs in small cells, changes it by +0.05 eV. The numerical error is about ±0.06 eV, mostly from the basis."], "on_the_method": {"caveats": ["The numerical error is about ±0.06 eV, mostly from the basis."], "uncertainty_of_the_calculation": {"band gap": "0.06 eV"}}}, "run_times": {"this_calculation": ["G₀W₀@r²SCAN quasiparticle energies with their ground state, 3 runs (20 atoms): from 18 s (1 k-point, 1,306 bands, 100 eV screening cutoff) to 35 s (4 k-points, 1,306 bands, 100 eV screening cutoff) on 4 vCPUs (AMD EPYC), summing to 82 s.", "G₀W₀@r²SCAN quasiparticle energies with their ground state, 2 runs (20 atoms): 47 s (16 k-points, 1,306 bands, 100 eV screening cutoff) and 55 s (1 k-point, 5,036 bands, 260 eV screening cutoff) on 60 vCPUs (AMD EPYC).", "G₀W₀@r²SCAN quasiparticle energies with their ground state (20 atoms, 1 k-point, 2,619 bands, 165 eV screening cutoff): 17 s on 16 vCPUs (AMD EPYC).", "r²SCAN+rVV10 single point with band energies, 2 runs (20 atoms, 25 k-points, bands at 2 k-points): 8 to 9 s each on 4 vCPUs (AMD EPYC).", "r²SCAN single point (20 atoms, 25 k-points): 11 s on 4 vCPUs (AMD EPYC).", "r²SCAN single point (20 atoms, 98 k-points): 10 s on 16 vCPUs (AMD EPYC).", "r²SCAN single point with band energies, 3 runs (20 atoms, 25 k-points): from 8 s (bands at 19 k-points) to 10 s (bands at 41 k-points) on 16 vCPUs (AMD EPYC), summing to 27 s.", "r²SCAN single point with band energies (20 atoms, 25 k-points, bands at 2 k-points): 8 s on 4 vCPUs (AMD EPYC).", "r²SCAN+SOC single point with band energies (20 atoms, 25 k-points, with a search for the band edges over many further k-points): 20 s on 16 vCPUs (AMD EPYC).", "Together these used 2.2 vCPU-hours."]}}